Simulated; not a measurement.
{"formula": "HfMoO4", "space_group": "C2/m", "property": "effective masses", "method": {"name": "r²SCAN+U without spin–orbit coupling or phonons, as the bare bands' conductivity masses, averaged over each edge's carriers at 300 K", "program": "The DFT code and BoltzTraP2 26.3.1", "known_error": "We have no test on magnets, whose masses depend strongly on the functional and the U."}, "notes": ["A carrier's mass is the harmonic mean over directions.", "The distance to the next band is the least at one k-point, among the states within 0.1 eV of the edge.", "The masses are averaged over magnetic domains.", "The moments are held in their order, which a real crystal may have lost at 300 K. Another order, even of nearly the same energy, can halve or double a heavy mass.", "These masses can depend strongly on the U, and with the same U two codes differed by a quarter in one of our tests. Real carriers in such a crystal may hop as small polarons, which are left out.", "The remaining notes are on the crystal's structure and ground state.", "The gap in r²SCAN+U may be too narrow, but a U on Mo or W can also open a gap in a crystal that is really a metal.", "r²SCAN+U can choose the wrong magnetic order, or give one to a crystal that really has none.", "With a U, an order of the d orbitals can distort a crystal far more than it really does."], "caution": "The crystal's structure or ground state is in some doubt; see the notes after the results.", "values": {"electron_mass_mₑ": 2.7, "electron_masses_by_direction_mₑ": {"at 36° from the normal to the ab plane": 1.4, "along b": 3.3, "at 36° from a": 10}, "electron_density_of_states_mass_mₑ": 6.6, "effective_density_of_conduction_states_at_300_K_per_cm3": 4.2e+20, "distance_to_the_next_conduction_band_of_its_spin_eV": 0.99, "hole_mass_mₑ": 2.8, "hole_masses_by_direction_mₑ": {"at 13° from c": 1.6, "along b": 4.0, "at 13° from the normal to the bc plane": 4.7}, "hole_density_of_states_mass_mₑ": 5.2, "effective_density_of_valence_states_at_300_K_per_cm3": 3e+20, "distance_to_the_next_valence_band_of_its_spin_eV": 0.21}, "structure": {"cell": {"a": 6.747, "b": 6.711, "c": 3.216, "beta": 91.38}, "sites": [["Hf", "2a", 0, 0, 0], ["Mo", "2d", 0, 0.5, 0.5], ["O", "4h", 0, 0.1975, 0.5], ["O", "4i", 0.3098, 0, 0.0119]], "relaxed_in": "r²SCAN+U (U = 2.7 eV on Mo)", "starting_structure": "a calculated one from the Alexandria database"}, "ground_state": {"method": "r²SCAN+U", "program": "dft", "energy_above_hull_meV_per_atom": 56, "magnetic_order": "antiferromagnetic"}, "notes_on_the_results": {"notes": ["The magnetic cell is twice as large as the crystal's primitive cell. That folds the bands, so the next band can be the same one, brought from another wavevector.", "The remaining notes are on the crystal's structure and ground state.", "The crystal's relaxation began in space group Cmmm with 6 atoms in the primitive cell, and didn't keep that symmetry.", "A U works against bonds between atoms of Mo or W, and favours moments in their place: in our tests with r²SCAN, it removed the pairs of MoO₂'s measured structure, and took the real La₂Mo₂O₇ from 9 to 67 meV per atom above the hull. Here such atoms have moments and lie near enough to bond, so those moments, the structure and any gap may be false, and the crystal may seem more stable than it is."]}, "run_times": {"this_property": ["r²SCAN+U single point with band energies, 6 runs (12 atoms, 256 k-points, spin-polarised): from 20 s (bands at 2 k-points) to 32 s (bands at 320 k-points) on 16 vCPUs (AMD EPYC), summing to 2.6 min.", "BoltzTraP2, band interpolation and Boltzmann transport (12 atoms, 6 bands, 677 irreducible k-points): 11 s on 4 vCPUs (Intel Xeon).", "Together these used 43 vCPU-minutes."]}}